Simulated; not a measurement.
{"material": "amorphous La₅₉Hf₄₁ oxynitride with 28% N", "nominal_atomic_percent": {"Hf": 16.43, "La": 23.64, "N": 16.78, "O": 43.15}, "how_its_cells_were_made": "The learned potential PET-MAD-S 1.6 cooled 6 melts of about 100 atoms (starting temperature 4400 to 4500 K) at 97 to 99 K/ps, with its pressure corrected to DFT's, to 45% of their starting temperature, and then to 300 K in a few ps. VASP, in r²SCAN+rVV10 without spin, then relaxed each glass's atoms and volume at 0 K. Springs kept the hot anions from pairing. So fast a quench leaves more disorder than a real glass has, and the composition may really crystallise or unmix.", "cell": "Number 1 of 6. One cell's values scatter about the glass's.", "atoms_in_the_cell": {"Hf": 17, "La": 23, "N": 17, "O": 43}, "structure": {"method": "A learned potential's quench, last relaxed in r²SCAN+rVV10 by our DFT code.", "cubic_cell_side_angstrom": 11.51, "positions_angstrom": {"Hf": [[10.6, 3.13, 7.3], [5.05, 6.28, 5.17], [8.23, 7.23, 4.05], [8.22, 0.08, 11.23], [1.26, 8.99, 9.63], [0.19, 0.96, 5.18], [5.89, 0.48, 9.44], [9.2, 2.93, 4.18], [8.69, 9.16, 9.35], [8.31, 0.78, 7.37], [5.66, 5.61, 1.76], [1.22, 9.48, 2.93], [2.3, 6.65, 3.2], [8.85, 5.17, 2.05], [3.77, 0.17, 3.94], [3.59, 5.99, 7.95], [0.04, 6.18, 0.78]], "La": [[11.49, 6.29, 8.5], [7.95, 6.23, 7.33], [5.83, 9.53, 6.14], [7.52, 6.57, 10.77], [3.14, 0.56, 7.55], [8.04, 11.33, 3.82], [2.77, 3.4, 2.02], [3.0, 6.6, 11.28], [6.34, 2.17, 1.61], [11.07, 0.33, 9.17], [9.1, 3.33, 10.57], [3.1, 11.28, 0.32], [5.43, 3.79, 9.85], [2.33, 3.53, 5.72], [6.14, 9.37, 1.55], [10.25, 9.46, 5.82], [11.15, 1.31, 1.71], [2.27, 8.54, 6.25], [4.88, 8.64, 9.49], [9.81, 8.77, 1.47], [1.63, 3.11, 10.12], [11.04, 5.72, 4.8], [6.06, 2.95, 5.69]], "N": [[4.71, 4.76, 6.57], [8.74, 4.98, 4.14], [1.02, 2.06, 7.24], [7.39, 6.82, 2.15], [8.03, 11.14, 9.1], [9.97, 1.08, 11.22], [2.94, 10.39, 2.57], [10.36, 6.5, 2.5], [2.59, 7.68, 8.76], [8.05, 9.06, 11.23], [10.18, 1.04, 3.88], [1.33, 4.68, 0.47], [8.93, 9.11, 3.58], [7.44, 11.35, 1.57], [1.36, 7.66, 1.73], [6.73, 7.32, 5.38], [6.98, 1.73, 10.79]], "O": [[0.46, 7.31, 10.63], [9.53, 7.3, 5.74], [11.11, 3.22, 5.22], [11.48, 10.43, 1.75], [3.44, 10.57, 5.76], [3.73, 7.51, 4.28], [9.66, 5.58, 0.04], [7.92, 10.69, 6.17], [4.96, 10.58, 8.18], [1.79, 1.57, 4.06], [10.68, 9.69, 9.81], [9.52, 3.21, 2.06], [7.32, 2.19, 3.79], [10.12, 5.05, 7.03], [3.06, 4.67, 9.44], [4.08, 1.8, 5.52], [3.62, 5.84, 1.95], [7.56, 4.68, 9.27], [1.78, 11.0, 9.3], [1.76, 1.71, 0.53], [2.76, 9.11, 11.02], [4.42, 7.57, 6.83], [0.33, 8.69, 7.59], [5.34, 7.25, 0.42], [5.33, 10.65, 10.99], [10.37, 0.23, 6.79], [5.43, 4.88, 3.67], [0.64, 10.48, 4.79], [7.17, 4.51, 0.79], [9.31, 7.18, 8.98], [1.72, 4.83, 3.79], [9.46, 2.05, 8.56], [4.18, 1.62, 9.52], [8.63, 2.53, 6.17], [0.97, 7.81, 4.43], [7.04, 8.33, 8.36], [4.25, 1.42, 2.33], [11.2, 3.91, 9.17], [6.41, 1.52, 7.65], [1.79, 5.65, 6.83], [4.7, 3.92, 0.63], [5.6, 10.76, 4.0], [5.15, 6.22, 9.39]]}}, "density": {"method": "The volume that VASP's r²SCAN+rVV10 gave after the learned potential's quench.", "known_error": "It was 4% from the measured density (root mean square) in 45 oxide glasses and dense films.", "g_per_cm3": 7.79}, "thermal_conductivity": {"method": "Calculated by the harmonic theory of Allen and Feldman, in r²SCAN+rVV10 without spin, by our plane-wave PAW DFT code. That relaxed the cell's atoms again at its volume, to 0.003 eV/Å, and found its force constants by perturbation theory, at 500 eV and Γ. They were interpolated to 4×4×4 wavevectors, with the long-ranged forces of the Born charges. A mode's diffusivity sums its couplings to the others by the heat flux, and we gave that sum's delta function a Gaussian's standard deviation of 0.89 meV, which is four spacings of the lower half of the modes. The modes have Bose–Einstein statistics, and the structure is frozen at every temperature. Anharmonicity, the long free paths of sound waves, any electrons' heat and a film's interfaces are left out.", "known_error": "It usually reads low, and it failed its check on films. For about 55 bulk oxide glasses at room temperature, it gave a median 0.8 of the measured value, and 0.65 to 1.1 for eight in ten. About a quarter of those were measured as diffusivities, which we multiplied by our own heat capacities. For 19 oxide and nitride films the median was 0.8 too, but that range was 0.5 to 1.6, and it predicted the changes between one laboratory's films no better than assuming none. In–Zn and In–Ga–Zn oxides read 0.45 to 0.75, and no oxide of Hf or Zr could be checked. Other temperatures are nearly unchecked, and the cold values can be much lower still, as Si₃N₄'s was at 100 K.", "at_300_k_w_per_m_k": 0.785, "along_x_y_and_z_at_300_k_w_per_m_k": [0.782, 0.788, 0.785], "by_temperature_w_per_m_k": {"100 K": 0.44, "150 K": 0.58, "200 K": 0.676, "250 K": 0.741, "300 K": 0.785, "400 K": 0.837, "500 K": 0.865, "600 K": 0.881}}, "dielectric_response": {"method": "Perturbation theory in r²SCAN+rVV10 by our DFT code, on a shifted 2×2×2 mesh, with the ions' part from the harmonic modes at Γ. One soft mode can dominate that part in a cell.", "known_error": "These weren't themselves checked against measurements. In 356 oxide cells both constants were a median 2% above those of a method in VASP, whose static constant erred by about 25% against measured oxides. That one was 1.6 to 1.8 times too high for five of nine films with much La or Zr, and only 0.4 to 0.6 of the four highest measured constants, those of Nb₂O₅, SrTa₂O₆, LaLuO₃ and a bismuth borate.", "electronic_dielectric_constant": 5.25, "static_dielectric_constant": 28.8, "mean_born_charges_e": {"Hf": 4.53, "La": 4.18, "N": -3.28, "O": -2.73}}, "run_times": ["r²SCAN+rVV10 relaxation, perturbation theory with a field and Allen–Feldman sums in our DFT code (100 atoms): 953 s on 16 vCPUs (AMD EPYC)."]}